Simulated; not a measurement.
{"formula": "Ni3FeSe4", "space_group": "P-43m", "property": "piezoelectric response", "method": {"name": "r²SCAN+U (U = 2.5 eV on Fe and 2.4 eV on Ni), from the Berry phases and stresses of strained cells, the Born charges and the vibrations at Γ, at 0 K, with those charges from Berry phases, and with the electronic permittivity in HSE06, in its magnetic order", "program": "dft", "known_error": "In our tests of r²SCAN on three crystals like wurtzite, d₃₃ was 2 to 20% from the measured one, and a soft crystal's coefficients, or those whose electrons' and atoms' parts largely cancel, can be much further off; none of those tests was on a magnet or was in r²SCAN+U."}, "notes": ["Perturbation theory here doesn't take r²SCAN with spin, so the electronic permittivity, on which k² and g rest in part, is HSE06's. In our tests HSE06's electronic permittivity was 5% below the measured one in MnO, and 7 to 25% below PBEsol+U's in four oxides.", "The coefficients are the independent ones of one domain, in Voigt's notation, with x along a and y in the plane of a and b. e is for a held strain, and d for a free crystal. Both change sign in the inverted crystal.", "HSE06, or a U, can also open a gap in a crystal that is really a metal, and an insulator's response then doesn't apply to it.", "The remaining notes are on the crystal's structure and ground state.", "Without a U, r²SCAN can turn an insulating sulfide or selenide with moments into a metal, as r²SCAN did GaV₄S₈ in our tests, though most such metals had no gap in HSE06 either.", "r²SCAN can give a metal moments that are too large, or that the real one lacks, and can choose the wrong order."], "caution": "Some of these results are doubtful; see the notes after them.", "structure": {"cell": {"a": 5.376}, "sites": [["Ni", "3c", 0, 0.5, 0.5], ["Fe", "1b", 0.5, 0.5, 0.5], ["Se", "4e", 0.2481, 0.2481, 0.2481]], "relaxed_in": "r²SCAN", "starting_structure": "a calculated one from the Open Quantum Materials Database"}, "values": {"largest_longitudinal_e_C_per_m2": 0.39, "largest_longitudinal_d_pC_per_N": 12.2, "largest_shear_d_pC_per_N": 19.5, "size_of_hydrostatic_d_pC_per_N": 1.7, "largest_longitudinal_g_mV_m_per_N": 125, "largest_thickness_coupling_k2_percent": 3.2, "largest_shear_thickness_coupling_k2_percent": 5.3, "largest_clamped_film_e31f_C_per_m2": 0.38, "largest_harvesting_figure_GPa": 1.5, "e_C_per_m2": {"e11": 0.04, "e12": -0.11, "e13": -0.01, "e14": 0.14, "e15": -0.03, "e16": 0.1, "e21": 0.01, "e22": 0.12, "e23": -0.07, "e24": 0.01, "e25": 0.14, "e26": -0.19, "e31": -0.1, "e32": -0.03, "e33": 0.01, "e34": 0.0, "e35": 0.0, "e36": 0.14}, "d_pC_per_N": {"d11": 1.6, "d12": -2.7, "d13": 0.4, "d14": 6.1, "d15": -2.6, "d16": 7.3, "d21": -0.2, "d22": 3.6, "d23": -2.5, "d24": -0.3, "d25": 10.4, "d26": -13.3, "d31": -1.8, "d32": -0.4, "d33": 0.9, "d34": 0.4, "d35": -0.9, "d36": 9.2}}, "ground_state": {"method": "r²SCAN", "program": "dft", "energy_above_hull_meV_per_atom": 37, "magnetic_order": "ferrimagnetic"}, "notes_on_the_results": {"notes": ["Those differ slightly, which adds to the error of any difference between the runs, and can by itself fail a check.", "In r²SCAN the gap is under 0.3 eV, so the crystal was relaxed again in r²SCAN+U, with a U of 2.5 eV on Fe and 2.4 eV on Ni. These results are for that crystal, and the structure that is given is the one from which it began. The new cell is 13.8% larger, with the space group P1, and its gap on the k-mesh is 0.36 eV. Any axes, sites and symmetries in these results are that group's.", "Elastic constants, with the atoms free and no field: C₁₁ = 51.1, C₁₂ = 16.5, C₁₃ = 16.9, C₂₂ = 56.1, C₂₃ = 21.7, C₃₃ = 58.2, C₄₄ = 23.5, C₅₅ = 15.4 and C₆₆ = 15.4 GPa, among others.", "The longitudinal e is largest in size along (x, y, z) = (0.58, −0.74, 0.33), at −0.39 C/m². Of that, −0.32 comes from the electrons with the atoms held, and −0.07 from the atoms' shifts, to which the vibration at 155 cm⁻¹ (74% Ni, 15% Fe and 11% Se, by kinetic energy) gives −0.05.", "A plate's most nearly longitudinal thickness vibration has a coupling k² of up to 3.2%, with the plate's normal along (x, y, z) = (0.63, −0.70, 0.32). Along it, the static permittivity with the cell held is 10.3, and the stiffness against stretching is 51 GPa. A shear thickness vibration's k² is up to 5.3%, with the normal along (x, y, z) = (0.05, −0.79, 0.62). Its motion is along (x, y, z) = (1.00, −0.04, −0.05), with an e of 0.27 C/m² in size and a stiffness at zero field of 14.6 GPa. The static permittivity along that normal is 10.2.", "In a film that its substrate holds in the plane, the transverse coefficient e₃₁,f, which is the charge on its faces for a stretch in the plane, is up to 0.38 C/m² in size, with the film's normal along (x, y, z) = (−0.52, 0.83, −0.18). With that normal, e₃₁,f is −0.38 C/m² for a stretch along (x, y, z) = (0.76, 0.36, −0.55), against −0.16 for one across that. Of the −0.38, −0.39 comes from the electrons with the atoms held, and +0.01 from the atoms' shifts. The harvesting figure e₃₁,f²/ε is up to 1.5 GPa, with the normal along (x, y, z) = (−0.53, 0.83, −0.19), where the film's relative permittivity is 10.8.", "In size, the largest longitudinal d is 12.2 pC/N, along (x, y, z) = (0.58, −0.74, 0.33). The largest voltage coefficient g of a plate with electrodes on its faces, which is d over the free crystal's permittivity, both along its normal, is 125 mV m/N, along (x, y, z) = (0.60, −0.73, 0.33). The largest shear coefficient of any cut is 19.5 pC/N in size, with the field along (x, y, z) = (0.05, −0.85, 0.52), and the shear in a plane that contains the field. The hydrostatic coefficient, which is the polarisation that an equal pressure on all sides gives, is 1.7 pC/N in size.", "In r²SCAN+U the crystal relaxed again into space group P1, with a volume 14% larger than the given structure's. So the given structure's own values may differ.", "The crystal has no gap in r²SCAN, and a separate run found one of 0.05 eV in HSE06. That gap is from a start with the d or f orbitals filled another way, which ends 35 meV per atom below the usual start, with no atom moved. A run from such a start needn't keep the magnetic order.", "A comparison in PBEsol, with a U of 3.5 eV on Fe and 6.2 eV on Ni, on the crystal relaxed again, gave no result. In PBEsol+U the crystal has no gap, so it screens a steady field completely. That relaxation, and any run in PBEsol with phonons or Berry phases, count in this record's times, but not in its values."]}, "run_times": {"this_property": ["r²SCAN+U single point, 9 runs (8 atoms, spin-polarised): from 10 s to 43 s (both of those: 54 k-points) on 4 vCPUs, summing to 3.1 min.", "r²SCAN+U single point (8 atoms, 256 k-points, spin-polarised): 17 s on 16 vCPUs (AMD EPYC).", "r²SCAN+U search for the lowest filling of the orbitals, 3 runs (8 atoms, spin-polarised, light settings): from 17 s (16 k-points) to 7.6 min (3×3×3 k-mesh) on 4 vCPUs (Intel Xeon), summing to 9.6 min.", "r²SCAN+U relaxation (8 atoms, 256 k-points, spin-polarised, 7 steps): 47 s on 4 vCPUs (AMD EPYC).", "r²SCAN+U relaxation, 4 runs (8 atoms, spin-polarised): from 9 s (256 k-points, 2 steps) to 67 s (108 k-points, 8 steps) on 16 vCPUs, summing to 2.3 min.", "r²SCAN+U single point (8 atoms, 54 k-points, spin-polarised): 2.3 min on 4 vCPUs (AMD EPYC).", "r²SCAN+U single point with band energies, 3 runs (8 atoms, 224 k-points, spin-polarised): from 23 s (bands at 15 k-points) to 37 s (bands at 74 k-points) on 16 vCPUs, summing to 94 s.", "r²SCAN+U finite-difference Γ-point phonons with their ground state (8 atoms, 224 k-points, spin-polarised): 26 min on 16 vCPUs (Intel Xeon).", "r²SCAN+U single point with Berry-phase polarisation, 62 runs (8 atoms, spin-polarised): from 28 s (7×7×7 k-mesh) to 4.4 min (576 k-points) on 16 vCPUs, summing to 75 min.", "HSE06 single point (8 atoms, 48 k-points, spin-polarised): 14 min on 16 vCPUs (Intel Xeon).", "HSE06 DFPT permittivity and Born charges with their ground state (8 atoms, 48 k-points, further k-points of its own for the field's response, spin-polarised): 20 min on 32 vCPUs (Intel Xeon).", "PBEsol+U single point, 8 runs (8 atoms, spin-polarised): from 13 s (36 k-points, light settings) to 34 s (48 k-points) on 4 vCPUs (Intel Xeon), summing to 2.6 min.", "PBEsol+U search for the lowest filling of the orbitals, 2 runs (8 atoms, 16 k-points, spin-polarised, light settings): 29 s to 3.4 min each on 4 vCPUs (Intel Xeon).", "PBEsol+U relaxation, 2 runs (8 atoms, spin-polarised): 95 s (540 k-points, 6 steps) and 1.9 min (224 k-points, 9 steps) on 16 vCPUs.", "PBEsol+U single point with band energies, 3 runs (8 atoms, 540 k-points, spin-polarised): from 27 s (bands at 73 k-points) to 91 s (bands at 30 k-points) on 16 vCPUs, summing to 2.7 min.", "Together these used 46 vCPU-hours."]}}